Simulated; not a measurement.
{"formula": "RhGe", "space_group": "Pnma", "property": "optical response and colour of a metal", "method": {"name": "r²SCAN", "program": "dft", "known_error": "In our tests on 21 metals, its reflectance near 633 nm missed the measured one by 4 percentage points in the median, but by 19 to 28 in copper, TiN and AuAl₂, and in an earlier test by 38 in VN."}, "notes": ["The spectrum is that of independent particles, without local fields or spin–orbit coupling. The free electrons' damping isn't calculated, but taken as 0.1 eV. The transitions between bands are smeared by 0.1 eV, and their lifetimes, which would smooth peaks and dips, are left out.", "A reflectance is a flat surface's at normal incidence, and the colour is that of its mirror reflection in daylight. They and ε are means over polarisations. The film is free-standing and has that mean ε, and the sunlight is AM1.5G. The sphere is far smaller than the wavelength, and a value for a range is a mean over photon energy.", "The lowest plasmon is taken as the first energy at which ε₁ rises through zero with an ε₂ under 2, or under 5 if that zero is sharp. The strongest peak of energy loss can lie far higher. Over 8 eV ε₁ often grazes zero, so the plasmon can be many eV wide, and another zero could have counted. Its energy hasn't been tested against measurement."], "values": {"unscreened_plasma_energy_of_free_electrons_eV": 4.15, "least_unscreened_plasma_energy_over_polarisations_eV": 2.49, "polarisation_of_plasmon_and_onset": "along b", "lowest_plasmon_eV": 20.45, "interband_onset_eV": null, "reflectance_percent": {"450 nm": 48, "550 nm": 51, "633 nm": 49, "650 nm": 49}, "permittivity_at_633_nm": {"ε1": 13, "ε2": 20}, "interband_ε2": {"0.5 eV": 17, "0.75 eV": 9.5, "1 eV": 9.0, "1.25 eV": 10, "1.5 eV": 12, "2 eV": 20, "3 eV": 14, "5 eV": 12}, "colour_CIELAB": {"L*": 76, "a*": -3, "b*": 3, "C*": 4}, "sunlight_absorbed_by_an_opaque_piece_percent": 51, "daylight_through_a_10_nm_film_percent": 21, "width_of_hyperbolic_range_eV": 0.26, "absorption_of_a_small_sphere_in_water_um2_per_um3": {"400 to 700 nm": 12, "700 to 1350 nm": 4.9}, "mean_interband_ε2_from_800_to_2500_nm": 11}, "structure": {"cell": {"a": 5.653, "b": 3.336, "c": 6.411}, "sites": [["Rh", "4c", 0.0044, 0.25, 0.204], ["Ge", "4c", 0.1926, 0.25, 0.5664]], "relaxed_in": "r²SCAN", "starting_structure": "a measured one from the Crystallography Open Database"}, "ground_state": {"method": "r²SCAN", "program": "dft", "energy_above_hull_meV_per_atom": 0, "magnetic_order": "none"}, "notes_on_the_results": {"notes": ["The free electrons' plasma energy is 4.15 eV (2.5 along a, 5.8 along b and 3.5 along c). The plasmon is given for light polarised along b, where the crystal conducts best. That polarisation's ε₁ first rises through zero at 1.31 eV, but with an ε₂ of 11 that is too damped to count as a plasmon. The lowest zero that is sharp, or has little loss, is the plasmon at 20.45 eV.", "Up to 8 eV, the mean ε₂ of the transitions between bands has a local peak of 22 at 2.2 eV. For light polarised along b, the ε₂ of the transitions between bands is already over 1 at 0.3 eV, the lowest energy that is looked at, so no onset is given. A clear window, in which it stays under 1 just above the plasmon, is looked for only where the plasmon lies under 5 eV.", "At 633 nm, depending on the polarisation, it reflects 45% along a, 48% along b and 55% along c, a contrast of 10 points.", "Between 0.5 and 5 eV, a small sphere of it in water absorbs with its most prominent peak at 1.23 eV, where its cross-section for each volume is 6.1 μm² per μm³ and ε is −2.8 + 10i for the polarisation that absorbs most. By 5 eV that cross-section has risen further, to 36. The sphere's plasmon needs ε₁ near −3.5 and a small ε₂.", "From 0.81 eV to 1.07 eV the crystal is hyperbolic: ε₁ is negative for one polarisation and positive for another, and in both larger in size than ε₂. The loss matters least at 0.93 eV, where ε is 11 + 5.8i along a, −21 + 11i along b and 9.3 + 16i along c. Its lower end is set by the positive ε₁, where ε is 6.5 + 6.8i along a. Its upper end is set by the negative ε₁, where ε is −10 + 10i along b."]}, "run_times": {"this_property": ["r²SCAN single point with independent-particle optics (8 atoms, 500 k-points, 58 empty bands): 12 min on 4 vCPUs (AMD EPYC)."]}}